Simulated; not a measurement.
{"formula": "CaMg4Rh2", "space_group": "P4_2/mnm", "property": "relaxed structure and formation energy", "method": {"name": "r²SCAN", "program": "dft", "known_error": "On alloys and other crystals with few anions or none in our tests, it missed measured formation enthalpies by 0.05 eV per atom and volumes by 1.5% on average. Its competing phases and elements may have used any of our builds. Put on one zero, their energies agreed within 0.13 meV per atom in nine of ten, but about one magnetic run in fifty ended in another state."}, "notes": ["A learned potential took the relaxation's first steps, and DFT finished it. No distortion of lower symmetry was looked for, except any that an order of spins or orbitals brings, so the crystal may be unstable against one.", "The hull is built from a list of measured and predicted phases of these elements, in the same method. Most of those were relaxed by a learned potential and then loosely by DFT, which in a few left the potential's cell as it was.", "In our tests the cohesive energies of 22 transition metals missed by 0.4 eV per atom on average, and a compound carries its elements' errors in proportion.", "The states at the Fermi level are averaged over about 0.1 eV.", "The formation energy is relative to fcc Ca, hcp Mg and fcc Rh.", "Our list of phases has no other structure of this formula, so none was compared."], "structure": {"cell": {"a": 8.044, "c": 4.346}, "sites": [["Ca", "2a", 0, 0, 0], ["Mg", "8i", 0.169, 0.5847, 0], ["Rh", "4f", 0.2655, 0.2655, 0]], "relaxed_in": "r²SCAN", "before_relaxation": {"source": "a calculated one from the Alexandria database", "space_group": "P4_2/mnm", "cell": {"a": 8.169, "c": 4.297}, "sites": [["Ca", "2a", 0, 0, 0], ["Mg", "8i", 0.17, 0.5855, 0], ["Rh", "4f", 0.2725, 0.2725, 0]]}}, "values": {"formation_energy_eV_per_atom": -0.321, "energy_above_hull_meV_per_atom": 83, "cohesive_energy_eV_per_atom": 3.15, "band_gap_eV": 0.0, "states_at_fermi_level_per_eV_per_atom": 0.34, "unenhanced_sommerfeld_coefficient_mJ_per_K2_per_mol_of_atoms": 0.81, "density_g_per_cm3": 4.05, "volume_Å3_per_atom": 20.08, "magnetic_order": "none", "dimensions_of_bonding": 3, "is_polar": false, "nearest_neighbours_Å": {"Mg–Rh": 2.67, "Ca–Rh": 3.02}, "neighbours": {"Ca": "6 Rh (2 at 3.02 and 4 at 3.44 Å, the nearest two 180° apart) and 12 Mg (8 at 3.50 and 4 at 3.61 Å)", "Mg": "3 Rh (2 at 2.67 and 1 at 2.68 Å), 6 Mg (1 at 2.80, 1 at 3.04 and 4 at 3.06 Å) and 3 Ca (2 at 3.50 and 1 at 3.61 Å)", "Rh": "6 Mg (4 at 2.67 and 2 at 2.68 Å) and 3 Ca (1 at 3.02 and 2 at 3.44 Å)"}, "lowest_mixture_of_other_formulas": [{"formula": "CaMg2Rh", "space_group": "Pnma", "share_of_atoms": 0.571, "formation_energy_eV_per_atom": -0.385, "structure_is_by_analogy": true}, {"formula": "Mg2Rh", "space_group": "I4/mmm", "share_of_atoms": 0.429, "formation_energy_eV_per_atom": -0.429, "structure_is_from": "the Materials Project"}], "energy_above_that_mixture_meV_per_atom": 83}, "notes_on_the_results": {"notes": ["No lower state came from starting with parallel or opposed spins."]}, "run_times": {"relaxation_and_ground_state": ["The learned potential PET-MAD, first guess at the structure, which DFT may not use (14 atoms): 10 s on 4 vCPUs (AMD EPYC).", "r²SCAN single point, 8 runs (14 atoms): from 15 s (128 k-points, light settings) to 48 s (108 k-points, spin-polarised, light settings) on 4 vCPUs (Intel Xeon), summing to 3.8 min.", "r²SCAN single point, 3 runs (28 atoms, spin-polarised, light settings): from 11 s (64 k-points) to 25 s (4×4×4 k-mesh) on 16 vCPUs, summing to 57 s.", "r²SCAN relaxation, 2 runs (14 atoms, 5 steps): 12 s (160 k-points) and 27 s (288 k-points) on 16 vCPUs (Intel Xeon).", "r²SCAN single point with band energies (14 atoms, 160 k-points, bands at 103 k-points): 9 s on 16 vCPUs (AMD EPYC).", "Together these used 44 vCPU-minutes."]}}